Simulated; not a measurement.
{"formula": "CaCrO4", "space_group": "Cmcm", "property": "spin–orbit splittings at the band edges", "method": {"name": "r²SCAN with spin–orbit coupling", "program": "dft", "known_error": "In our tests on 11 semiconductors with no atom heavier than tellurium, r²SCAN's split-off energies were typically 5% under the measured ones (in Carrier and Wei, arXiv:cond-mat/0403409), while its gaps are usually too narrow, and its spin splittings have had only one test against measurement (Sakano et al., arXiv:1205.3005)."}, "notes": ["The bands, and so the gap, were made self-consistent with spin–orbit coupling, with no atom moved.", "The crystal has an inversion, which with time reversal keeps every level twofold, so no band's spins are split.", "Coordinates of k are in the reciprocal axes of the conventional cell.", "The remaining notes are on the crystal's structure and ground state.", "In a chromate or an alkali metal's vanadate, the gap in r²SCAN can be too wide, as four were by 15 to 23% in our tests."], "values": {"r²SCAN_gap_without_the_coupling_eV": 2.58, "r²SCAN_gap_with_the_coupling_eV": 2.58, "valence_top_at": "zone-boundary point k = (1, 0, 0)", "conduction_bottom_at": "zone-boundary point k = (1, 0, 0)", "valence_spin_splitting_meV": 0, "valence_spin_splitting_coefficient_α_eV_Å": 0, "conduction_spin_splitting_meV": 0, "conduction_spin_splitting_coefficient_α_eV_Å": 0}, "structure": {"cell": {"a": 7.213, "b": 6.289, "c": 7.215}, "sites": [["Ca", "4c", 0, 0.128, 0.25], ["Cr", "4c", 0, 0.6358, 0.25], ["O", "8f", 0, 0.2074, 0.5682], ["O", "8g", 0.1821, 0.4807, 0.25]], "relaxed_in": "r²SCAN", "starting_structure": "a calculated one from the Open Quantum Materials Database"}, "ground_state": {"method": "r²SCAN", "program": "dft", "energy_above_hull_meV_per_atom": 22, "magnetic_order": "none"}, "notes_on_the_results": {"notes": ["Without the coupling, neither edge is a threefold level that lies clear of the other bands, so no split-off energy is given.", "The remaining notes are on the crystal's structure and ground state.", "The crystal lies 22 meV per atom above another structure of this formula, a measured one (COD 1010939) in space group I4_1/amd."]}, "run_times": {"this_property": ["r²SCAN+SOC single point with band energies (12 atoms, 72 k-points, with a search for the band edges over many further k-points): 9 s on 16 vCPUs (AMD EPYC)."]}}